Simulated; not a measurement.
{"formula": "La3Ga5SiO14", "space_group": "P3", "property": "effective masses", "method": {"name": "r²SCAN without spin–orbit coupling or phonons, as the bare bands' conductivity masses, averaged over each edge's carriers at 300 K", "program": "The DFT code and BoltzTraP2 26.3.1", "known_error": "We have no test on bands as narrow as its holes', whose masses depend strongly on the functional, and whose real carriers often hop as small polarons, while in our tests the electrons' masses of 12 semiconductors were 8% off HSE06's."}, "notes": ["A carrier's mass is the harmonic mean over directions.", "The distance to the next band is the least at one k-point, among the states within 0.1 eV of the edge.", "Coordinates of k are in the reciprocal axes of the conventional cell.", "The remaining notes are on the crystal's structure and ground state.", "The gap in r²SCAN is typically 20 to 30% too narrow, by our tests."], "structure": {"cell": {"a": 8.182, "c": 5.086}, "sites": [["La", "3d", 0.329, 0.0819, 0], ["Ga", "1a", 0, 0, 0.4862], ["Ga", "1b", "1/3", "2/3", 1.0194], ["Ga", "3d", 0.098, 0.6648, 0.5038], ["Si", "1c", "2/3", "1/3", 0.5542], ["O", "1a", 0, 0, 0.8424], ["O", "1c", "2/3", "1/3", 0.2372], ["O", "3d", -0.0067, 0.7928, 0.3346], ["O", "3d", 0.121, 0.5078, 0.2707], ["O", "3d", 0.2122, 0.4378, 0.7992], ["O", "3d", 0.5137, 0.3811, 0.6917]], "relaxed_in": "r²SCAN", "starting_structure": "a calculated one from the Materials Project"}, "values": {"electron_mass_mₑ": 0.45, "electron_masses_by_direction_mₑ": {"in the ab plane": 0.46, "along c": 0.44}, "electron_density_of_states_mass_mₑ": 0.44, "effective_density_of_conduction_states_at_300_K_per_cm3": 7.4e+18, "conduction_bottom_at": "Γ", "distance_to_the_next_conduction_band_eV": 0.8, "hole_mass_mₑ": 6.4, "hole_masses_by_direction_mₑ": {"in the ab plane": 20, "along c": 2.7}, "hole_density_of_states_mass_mₑ": 13, "effective_density_of_valence_states_at_300_K_per_cm3": 1.2e+21, "valence_top_at": "near k = (0.15, 0.08, 0)", "distance_to_the_next_valence_band_eV": 0.0}, "ground_state": {"method": "r²SCAN", "program": "dft", "energy_above_hull_meV_per_atom": 1, "magnetic_order": "none"}, "notes_on_the_results": {"notes": ["The valence band comes within 0.02 eV of its top at Γ too."]}, "run_times": {"this_property": ["r²SCAN single point with band energies, 5 runs (23 atoms, 36 k-points): from 12 s (bands at 37 k-points) to 47 s (bands at 320 k-points) on 16 vCPUs (AMD EPYC), summing to 3.0 min.", "r²SCAN single point with band energies (23 atoms, 36 k-points, bands at 1 k-point): 16 s on 4 vCPUs (AMD EPYC).", "BoltzTraP2, band interpolation and Boltzmann transport (23 atoms, 8 bands, 368 irreducible k-points): 5 s on 4 vCPUs (Intel Xeon).", "Together these used 50 vCPU-minutes."]}}